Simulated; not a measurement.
{"formula": "HfRhIn", "space_group": "Cmcm", "property": "optical response and colour of a metal", "method": {"name": "r²SCAN", "program": "dft", "known_error": "In our tests on 21 metals, its reflectance near 633 nm missed the measured one by 4 percentage points in the median, but by 19 to 28 in copper, TiN and AuAl₂, and in an earlier test by 38 in VN."}, "notes": ["The spectrum is that of independent particles, without local fields or spin–orbit coupling. The free electrons' damping isn't calculated, but taken as 0.1 eV. The transitions between bands are smeared by 0.1 eV, and their lifetimes, which would smooth peaks and dips, are left out.", "A reflectance is a flat surface's at normal incidence, and the colour is that of its mirror reflection in daylight. They and ε are means over polarisations. The film is free-standing and has that mean ε, and the sunlight is AM1.5G. The sphere is far smaller than the wavelength, and a value for a range is a mean over photon energy.", "The lowest plasmon is taken as the first energy at which ε₁ rises through zero with an ε₂ under 2, or under 5 if that zero is sharp. The strongest peak of energy loss can lie far higher. Over 8 eV ε₁ often grazes zero, so the plasmon can be many eV wide, and another zero could have counted. Its energy hasn't been tested against measurement."], "values": {"unscreened_plasma_energy_of_free_electrons_eV": 3.18, "least_unscreened_plasma_energy_over_polarisations_eV": 2.92, "polarisation_of_plasmon_and_onset": "along c", "lowest_plasmon_eV": 13.71, "interband_onset_eV": null, "reflectance_percent": {"450 nm": 46, "550 nm": 52, "633 nm": 55, "650 nm": 55}, "permittivity_at_633_nm": {"ε1": -0.26, "ε2": 21}, "interband_ε2": {"0.5 eV": 66, "0.75 eV": 56, "1 eV": 43, "1.25 eV": 28, "1.5 eV": 25, "2 eV": 20, "3 eV": 14, "5 eV": 11}, "plasmonic_quality_−ε1/ε2_at_633_nm": 0.01, "colour_CIELAB": {"L*": 77, "a*": 0, "b*": 6, "C*": 6}, "sunlight_absorbed_by_an_opaque_piece_percent": 44, "daylight_through_a_10_nm_film_percent": 25, "width_of_hyperbolic_range_eV": 0.0, "absorption_of_a_small_sphere_in_water_um2_per_um3": {"400 to 700 nm": 15, "700 to 1350 nm": 5.0}, "mean_interband_ε2_from_800_to_2500_nm": 42}, "structure": {"cell": {"a": 4.469, "b": 8.846, "c": 5.626}, "sites": [["Hf", "4c", 0, 0.3043, 0.25], ["Rh", "4c", 0, 0.6195, 0.25], ["In", "4a", 0, 0, 0]], "relaxed_in": "r²SCAN", "starting_structure": "a calculated one from the Alexandria database"}, "ground_state": {"method": "r²SCAN", "program": "dft", "energy_above_hull_meV_per_atom": 83, "magnetic_order": "none"}, "notes_on_the_results": {"notes": ["The free electrons' plasma energy is 3.18 eV (2.9 along a, 3.3 along b and 3.3 along c). The plasmon is given for light polarised along c, where the crystal conducts best. That polarisation's ε₁ first rises through zero at 0.34 eV, but with an ε₂ of 102 that is too damped to count as a plasmon. The lowest zero that is sharp, or has little loss, is the plasmon at 13.71 eV.", "Up to 8 eV, the mean ε₂ of the transitions between bands has a local peak of 65 at 0.5 eV. For light polarised along c, the ε₂ of the transitions between bands is already over 1 at 0.3 eV, the lowest energy that is looked at, so no onset is given. A clear window, in which it stays under 1 just above the plasmon, is looked for only where the plasmon lies under 5 eV.", "At 633 nm, by axis, ε is 2.4 + 18i along a, 0.96 + 22i along b and −4.1 + 23i along c. Depending on the polarisation, it reflects 50% along a, 54% along b and 59% along c, a contrast of 9 points.", "The absorption of a small sphere of it in water has no strong, clear peak between 0.5 and 5 eV, but rises to 45 μm² per μm³ by 5 eV. The sphere's plasmon needs ε₁ near −3.5 and a small ε₂.", "From 0.70 eV to 2.95 eV, ε₁ is negative for one polarisation and positive for another, and that is the widest of several such stretches. But to count as hyperbolic it has to be larger in size than ε₂ in both, and no such range is 0.05 eV wide. Within that stretch it comes nearest at 2.68 eV, where ε is 7.4 + 18i along a, 1.6 + 12i along b and −3.9 + 12i along c.", "The remaining notes are on the crystal's structure and ground state.", "Another structure of this formula, one built by analogy with a form of HfRhGa, in space group P-62m, lies 33 meV per atom below the crystal."]}, "run_times": {"this_property": ["r²SCAN single point with independent-particle optics (6 atoms, 576 k-points, 288-point k-mesh for the optics, 110 bands, k·p interpolation between the k-points): 1.8 min on 4 vCPUs (Intel Xeon)."]}}